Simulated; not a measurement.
{"formula": "InGaN2", "space_group": "Pmc2_1", "property": "point defect", "of": {"defect": "In vacancy"}, "method": {"name": "HSE06 supercell at one k-point, with the atoms held where r²SCAN left them after a search in PBEsol, and corrected for its size", "program": "VASP 6.6.1, with our DFT code for the band gap and the permittivities, and pydefect 0.10.1 for the correction", "known_error": "This sort of defect wasn't checked systematically, but donors' levels deeper than 0.1 eV were 0.3 eV from measured ones on average, and anion vacancies' 0.5 eV."}, "notes": ["Charges from +3 to −3 were calculated, in a supercell of 64 atoms whose images lie 10.4 Å apart. There, at one mean-value k-point, away from Γ, VASP relaxed 48 defect structures with PBEsol, and then, with r²SCAN, the best at each charge that the defect held. A relaxation stops, often at its first step in the second functional, once it is predicted to gain under 4 meV more in the first or 8 meV in the second, and that gain is counted. One that runs out of steps may have up to 50 meV left. The size correction (after Kumagai and Oba) uses a static permittivity of 11.2 to 12.4 by axis."], "caution": "Some of these results are doubtful; see the notes after them.", "values": {"host_band_gap_eV": 1.59, "stable_charges": null, "transition_levels": [{"charges": "+3/+2", "above_valence_band_eV": null, "below_conduction_band_eV": null}, {"charges": "+2/+1", "above_valence_band_eV": null, "below_conduction_band_eV": null}, {"charges": "+1/0", "above_valence_band_eV": null, "below_conduction_band_eV": null}, {"charges": "0/-1", "above_valence_band_eV": null, "below_conduction_band_eV": null}, {"charges": "-1/-2", "above_valence_band_eV": 1.57, "below_conduction_band_eV": 0.02}]}, "structure": {"cell": {"a": 3.344, "b": 5.855, "c": 5.452}, "sites": [["In", "2a", 0, 0.1736, 0], ["Ga", "2b", 0.5, 0.3394, 0.499], ["N", "2a", 0, 0.1838, 0.6014], ["N", "2b", 0.5, 0.3573, 0.1423]], "relaxed_in": "r²SCAN", "starting_structure": "an ordered model of a disordered alloy, made by putting other elements into a structure from the Materials Project or the Crystallography Open Database and relaxing it with the learned potential PET-OMat"}, "ground_state": {"method": "r²SCAN", "program": "our DFT code", "energy_above_hull_meV_per_atom": 33, "magnetic_order": "none"}, "notes_on_the_results": {"notes": ["VASP then ran HSE06 on seven of the defect's structures and on the perfect cell, with the atoms held. Those are the states that were stable in r²SCAN or might become so, and the hybrid hasn't tested any other charge. The valence-band top is the perfect cell's highest level, moved by r²SCAN's step from its k-point to the true top, and the gap of 1.6 eV is HSE06's by our DFT code.", "The study in r²SCAN has these doubts. The closed shell at a charge of +1 came out unstable beside a stable open one, from whose structure it wasn't started. So a lower form or spin of it may have been missed, and its energy and levels aren't settled. That charge may be the lowest in mid-gap, so the energy there isn't settled. With the Fermi level at the valence-band top, Ga on In's site and a distant vacancy of Ga together cost 0.9 eV less, so there this vacancy may turn into such a pair. The closed shell at a charge of −3 didn't come out stable, but may be, since in r²SCAN the size correction and the valence-band top's move to HSE06's come to over two thirds of its level's height. The hybrid ran only on its structures, so a level beside a charge of +1 isn't settled here either.", "A hybrid can put a charge's structures and spins in another order than r²SCAN does, and tends to favour bonds between anions. So any other one that r²SCAN had relaxed was to be repeated too, if by r²SCAN's differences of energy it would come within 0.2 eV of being stable in HSE06, or within 0.8 eV where it has more such bonds than r²SCAN's choice. That added two runs, at a charge of +1, but none of them changes the stable states.", "As the Fermi level rises through the gap, the defect's charge seems to go from +3 to +2, then +1, then 0, then −1, then −2. (−1/−2) lies 1.57 eV above the valence-band top and 0.02 eV below the conduction-band bottom.", "At a charge of −2, with one unpaired electron and 78% of the atoms' spin on two N, its 4 nearest N (at first 2.13 to 2.17 Å away) move by 0.1 to 0.4 Å outwards. At a charge of −1, with two unpaired electrons and 79% of the atoms' spin on three N, its 4 nearest N (at first 2.13 to 2.17 Å away) move about 0.15 Å outwards. At a charge of 0, with three unpaired electrons and 81% of the atoms' spin on four N, its 4 nearest N (at first 2.13 to 2.17 Å away) move about 0.15 Å outwards. At a charge of +1, one N atom nearby moves 1.3 Å, and then has 1 N at 1.26 Å, while one other N atom moves 1.2 Å. At a charge of +2, with one unpaired electron and 51% of the atoms' spin on one N, one N atom nearby moves 2.8 Å, into the empty site, and then has 3 N at 1.43 to 1.46 Å.", "At a charge of +3, HSE06 leaves a force of 1.4 eV/Å, net of any in the perfect cell, on an atom, so that state might gain up to some tenths of an eV by relaxing.", "At a charge of −1 or above, the vacancy's holes can bond the anions around it in many ways. So further starting structures brought those anions together, or moved one towards the empty site. The most promising new structures, if any, were also relaxed in r²SCAN, and count where it finds them clearly lower. A still lower one isn't ruled out. That near the conduction-band bottom, and at so high a charge, (−1/−2) may not lie in the gap at all, given the error of the correction for the cell's size.", "Each charge's spin was chosen at a k-point that splits degenerate levels, and in PBEsol unless another came close there, so a higher one may be the true one. At a charge of +2 it has in effect become N on In's site beside a vacancy of N. No barrier to that change was calculated, so a plain vacancy may persist, with other levels. Only the nearest neighbours are listed, so longer bonds may be left out.", "Separate calculations, on this crystal or similar ones, suggest that, at a charge of +3, +2, +1 or 0, the vacancy may have a lower structure than this search found. So the values that this is estimated to change most aren't given, and others may be off by some tenths of an eV. The other values and notes are for the structures that were found, which may persist behind a barrier that wasn't calculated.", "The remaining notes are on the crystal's structure and ground state.", "At its size, the gap in r²SCAN is typically 20 to 40% too narrow, by our tests, and can be under half the real one."]}, "run_times": {"this_property": ["Our DFT code, r²SCAN single point (8 atoms, 90 k-points): 5 s on 4 vCPUs (AMD EPYC).", "Our DFT code, HSE06 single point (8 atoms, 160 k-points): 19 s on 16 vCPUs (AMD EPYC).", "Our DFT code, r²SCAN single point with band energies (8 atoms, 250 k-points, bands at 4 k-points): 8 s on 4 vCPUs (AMD EPYC).", "Our DFT code, r²SCAN DFPT Γ-point phonons, permittivity and Born charges with their ground state (8 atoms, 224 k-points, further k-points of its own for the field's response): 33 s on 16 vCPUs (AMD EPYC).", "pydefect, finite-size charge corrections, 61 runs: 1 to 3 s each on 4 vCPUs, summing to 2.8 min.", "Its runs, timed or not, include those on the perfect crystal, and the semilocal search for the defect's structures."]}}